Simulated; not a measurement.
{"formula": "Cu3Cr(PO4)4", "space_group": "Pm", "property": "refractive index and optical absorption", "method": {"name": "r²SCAN by independent particles, moved to HSE06's gap, without excitons, local fields, phonons or spin–orbit coupling", "program": "dft", "known_error": "We have no test on magnets, and in our tests on 54 other crystals with direct gaps over 1.2 eV, it missed the refractive index measured below the gap by 3% on average."}, "notes": ["HSE06 can hold up moments and open a false gap in a compound that is really a metal, as many with one d electron or a mixed valence are.", "The onsets share the error of HSE06's gap. In our tests on 44 magnetic insulators of 3d metals, HSE06 missed the measured gap, mostly an edge of absorption, by 0.7 eV on average, and was usually too wide.", "Coordinates of k are in the reciprocal axes of the conventional cell.", "The remaining notes are on the crystal's structure and ground state.", "r²SCAN can choose the wrong magnetic order, or give one to a crystal that really has none."], "caution": "Some of these results are doubtful; see the notes after them.", "values": {"refractive_index_at_long_wavelengths": 2.38, "electronic_permittivity": 5.66, "refractive_index_at_589_nm": 2.69, "refractive_index_at_589_nm_by_polarisation": {"at 7° from a": 2.0, "along b": 2.83, "nearly perpendicular to the ab plane": 3.13}, "birefringence_at_long_wavelengths": 0.827, "birefringence_at_589_nm": 1.126, "abbe_number": null, "onset_of_direct_absorption_at_1_per_μm_eV": 1.52, "onset_above_band_gap_eV": 0.27, "onset_of_direct_absorption_at_10_per_μm_eV": 1.82, "direct_absorption_at_589_nm_per_μm": 19, "efficiency_of_an_ideal_solar_cell_0.5_μm_thick_by_direct_absorption_percent": 24.1}, "structure": {"cell": {"a": 4.911, "b": 5.9, "c": 9.861, "beta": 92.62}, "sites": [["Cu", "1a", 0, 0, 0], ["Cu", "1a", 0.2608, 0, 0.4917], ["Cu", "1b", 0.5086, 0.5, 0.8848], ["Cr", "1b", 0.852, 0.5, 0.4051], ["P", "1a", 0.4398, 0, 0.8038], ["P", "1a", 0.8268, 0, 0.2891], ["P", "1b", 0.3101, 0.5, 0.5838], ["P", "1b", 0.9683, 0.5, 0.0862], ["O", "1a", 0.1344, 0, 0.3129], ["O", "1a", 0.1339, 0, 0.8295], ["O", "1a", 0.4707, 0, 0.6509], ["O", "1a", 0.7575, 0, 0.1369], ["O", "1b", 0.0316, 0.5, 0.24], ["O", "1b", 0.2692, 0.5, 0.7357], ["O", "1b", 0.6079, 0.5, 0.5548], ["O", "1b", 0.6574, 0.5, 0.0601], ["O", "2c", 0.107, 0.2981, 0.0188], ["O", "2c", 0.1347, 0.309, 0.5105], ["O", "2c", 0.5952, 0.2, 0.8717], ["O", "2c", 0.6976, 0.2129, 0.358]], "relaxed_in": "r²SCAN", "starting_structure": "a calculated one from the Alexandria database"}, "ground_state": {"method": "r²SCAN", "program": "dft", "energy_above_hull_meV_per_atom": 92, "magnetic_order": "ferromagnetic", "kind_of_order_is_decided_in_this_method": false}, "notes_on_the_results": {"notes": ["Every transition is moved up by 1.31 eV, which makes the least direct gap 1.52 eV, as in HSE06. The band gap in HSE06 is 1.26 eV, and without phonons nothing is absorbed between the two.", "The transition across r²SCAN's least direct gap, at a point near k = (0.22, 0, −0.07), is weak: its Kane energy 2|p|²/m is 0.01 eV, as a mean over polarisations. No transition at that point up to 3.0 eV higher has a mean Kane energy of 1 eV.", "Some polarisation reaches 1 per μm at 1.52 eV, and at 1.85 eV all of them do, a spread of 0.33 eV. The first polarisation lies along b and the last at 40° from c, 90° apart.", "Up to 9 eV, the mean ε₂, smoothed, has peaks of 6.0 at 1.9 eV and 6.1 at 2.4 eV.", "Light of 589 nm lies above the direct gap, so the index there is the real part of a complex one, which we haven't tested and which can change fast with the wavelength. The mean index doesn't rise from 656 nm to 486, where it is 3.19 and 2.15, so it has no Abbe number.", "Sunlight (AM1.5G) offers 37.3 mA/cm² above the band gap of 1.26 eV, of which a film 500 nm thick on a mirror, with no reflection at its front, absorbs 27.5 by direct transitions. With only the radiative loss of a perfect absorber with that gap, a film's efficiency would be 24.1%. That is as uncertain as the absorption near the edge.", "The shift exceeds the gap that it corrects, so the strength of the absorption near the edge is uncertain. Where that absorption is strong, the index is uncertain too, even at long wavelengths. In a magnet one shift for all transitions is crude, and those within an ion's own shell, which colour many such crystals, are missing.", "The remaining notes are on the crystal's structure and ground state.", "The magnetic order is undecided, since the lowest states are too close to rank with confidence.", "Without a U, the gap in r²SCAN of a compound with moments on an open d shell can be several times too narrow."]}, "run_times": {"this_property": ["HSE06 single point with band energies (24 atoms, 30 k-points, bands at 8 k-points, spin-polarised): 2.4 min on 16 vCPUs (AMD EPYC).", "r²SCAN single point with independent-particle optics, 2 runs (24 atoms, 320 k-points, spin-polarised): 4.3 min (1 k-point for the optics, 33 empty bands) and 55 min (70 empty bands) on 16 vCPUs (AMD EPYC).", "Together these used 16 vCPU-hours."]}}